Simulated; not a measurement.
{"formula": "NbPtGa", "space_group": "F-43m", "property": "effective masses", "method": {"name": "r²SCAN without spin–orbit coupling or phonons, as the bare bands' conductivity masses, averaged over each edge's carriers at 300 K", "program": "The DFT code and BoltzTraP2 26.3.1", "known_error": "In our tests against HSE06 with spin–orbit coupling, r²SCAN's mean masses were 8% off for the electrons of 12 semiconductors and 13% off for the holes of nine, which were mostly too light."}, "notes": ["The distance to the next band is the least at one k-point, among the states within 0.1 eV of the edge.", "Spin–orbit coupling on its heavy atoms can change the masses markedly.", "The remaining notes are on the crystal's structure and ground state.", "In an intermetallic compound, boride, carbide or silicide of a transition metal, the gap in r²SCAN can be too wide as well as too narrow.", "With spin–orbit coupling a gap in r²SCAN is usually too narrow, so it needn't be nearer the real one than the gap without."], "caution": "Some of these results are doubtful; see the notes after them.", "structure": {"cell": {"a": 6.027}, "sites": [["Nb", "4a", 0, 0, 0], ["Pt", "4c", 0.25, 0.25, 0.25], ["Ga", "4b", 0.5, 0.5, 0.5]], "relaxed_in": "r²SCAN", "starting_structure": "a calculated one from the Alexandria database"}, "values": {"electron_mass_mₑ": 0.19, "electron_density_of_states_mass_mₑ": 0.52, "effective_density_of_conduction_states_at_300_K_per_cm3": 9.4e+18, "conduction_bottom_at": "X", "distance_to_the_next_conduction_band_eV": 0.43, "hole_mass_mₑ": 0.32, "hole_density_of_states_mass_mₑ": 4.1, "effective_density_of_valence_states_at_300_K_per_cm3": 2.1e+20, "valence_top_at": "W", "distance_to_the_next_valence_band_eV": 0.0}, "ground_state": {"method": "r²SCAN", "program": "dft", "energy_above_hull_meV_per_atom": 0, "magnetic_order": "none"}, "notes_on_the_results": {"notes": ["HSE06 puts the valence top at X, so the holes' masses may differ from these.", "With spin–orbit coupling the valence top is at X, so the holes' masses may differ from these."]}, "run_times": {"this_property": ["r²SCAN single point with band energies, 7 runs (3 atoms, 432 k-points): from 4 s (bands at 1 k-point) to 9 s (bands at 320 k-points) on 4 vCPUs (AMD EPYC), summing to 48 s.", "BoltzTraP2, band interpolation and Boltzmann transport (3 atoms, 3 bands, 615 irreducible k-points): 35 s on 4 vCPUs (AMD EPYC).", "Together these used 5.5 vCPU-minutes."]}}